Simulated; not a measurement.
{"subject": "Diffusion of one Mo adatom on Fe(110)", "series": ["Adatoms on Fe(110), in which the adatom changes", "Mo adatoms on metals' bcc (110) faces, in which the substrate's metal changes"], "substrate": "The cell has Fe₆₄ and one adatom, in 9.91 × 9.91 Å at 109°, and is 21.6 Å high. It was cut from the bcc crystal (a = 2.861 Å in RPBE), with close-packed rows along x, and its lowest 32 atoms are held. In RPBE the slab's moments of over 0.3 μB are all parallel. The clean slab was relaxed in each semilocal method, also from one random shake, which found nothing lower by over 0.02 eV. No other reconstruction was tried, whatever the real face does.", "method": {"RPBE": "Plane-wave PAW in the DFT code, with a cutoff of 420 eV (the middle of a smooth one), 3 × 3 k-points centred on Γ, Gaussian smearing of 0.15 eV extrapolated to zero, and a dipole correction. Spin is collinear, with a free moment. Each site and saddle is converged to 0.03 eV/Å on DFT's own forces, and each saddle's DFT curvature along its path is negative or nearly zero, unless a doubt says otherwise. Forces had an SCF tolerance of 1e-6 eV an atom, which is looser than the default. Each energy had the default, and the program's search for lower electronic states. In a magnetic slab that search keeps the order of the slab's moments.", "r²SCAN+rVV10": "Converged in the same way at its own lattice constant (-0.2%), with a cutoff of 510 eV. Its points began at RPBE's, and it had no search of its own for other sites or paths.", "search": "The learned potential PET-OMat-S v1.0.0, corrected to this case's 11 RPBE points, proposed the structures. From 6 unlike places it found 1 site and traced 2 paths between sites, and 6 exchanges with one surface atom, of which DFT followed the lowest if it came within about 0.6 eV of the hops. Every energy here is DFT's, but which sites a saddle joins, and the stability of each point in other directions, rest on that corrected potential. An exchange that DFT didn't follow can still end far below the adatom's lowest site.", "left_out": "The energies have no zero-point or thermal part, and no spin–orbit coupling. The cell is neutral, and the surface has no defects but those named."}, "known_errors": ["Against 87 measured barriers on flat faces, mostly of metals, r²SCAN+rVV10's median error is 26% (0.08 eV), more often too high than too low, which misses our mark of 20%. Between cases that share an adatom or a substrate and differ by over 0.1 eV, it has the right order in 169 of 186 pairs, with a mean error of 47% of the mean difference. The measurements have errors too, and those of different laboratories sometimes differ severalfold. On the 67 that all three have, the median errors are 25% in r²SCAN+rVV10, 26% in PBEsol and 19% in RPBE.", "Against 26 measured adsorption energies of metal atoms, nearly all on metals, r²SCAN+rVV10's median error is 26% (0.53 eV; always guessing the measured median gives 15%), and it binds too strongly in 21. That misses our mark of 10%.", "A harder search from other starts, begun on another potential, was made for 24 random cases of this sort. It changed none of 31 barriers by over 0.03 eV, and 2 more had a value in only one of the searches. Rearranged structures are only met by chance, and it met one over 0.1 eV below the usual search's lowest in 1 of those cases. In one its lowest site was 1.6 eV (20%) higher.", "In 15 random cases on flat metals, two more layers with a finer k-mesh and more vacuum changed barriers by a mean of 0.01 eV (2% of their mean size) and at most 0.03 eV, and adsorption energies by a mean of 0.04 eV (1% or less of their mean size) and at most 0.14 eV. In 1 case the larger cell gave no barrier. In one more the two cells' lowest sites were unlike structures, 2.8 eV apart.", "In 11 random cases on flat metals, a wider cell changed barriers by a mean of 0.01 eV (3% of their mean size) and at most 0.07 eV, and adsorption energies by a mean of 0.04 eV (1% of their mean size) and at most 0.11 eV. In one more the two cells' lowest sites were unlike structures, 1.1 eV apart."], "meanings": "An adsorption energy is from the clean slab and the free atom, and is negative where the atom binds. A barrier for hopping is the highest saddle on the lowest route that was found from the adatom's lowest site to a copy of it, less that site's energy. A structure counts as rearranged, and not as a site, if an atom of the slab has left its place, or if the adatom lies over 2 Å below where it would touch the slab from above (by covalent radii).", "energies_eV": {"barrier for hopping, in the easiest direction": {"RPBE": 0.201, "r²SCAN+rVV10": 0.238}, "adsorption energy": {"RPBE": -4.561, "r²SCAN+rVV10": -4.494}}, "rates_per_second": {"about": "At 25, 100, 250 and 400 °C, for crossing one copy of that saddle from the site that its barrier counts from, by transition-state theory with no tunnelling or recrossing. Every method takes RPBE's prefactors, which treat the adatom alone, on a held slab, as a quantum harmonic oscillator. The prefactors haven't been checked against measurements, and an error of 0.1 eV in a barrier changes a rate 49-fold at 25 °C and 5.6-fold at 400 °C.", "hopping, in the easiest direction": {"prefactor": "9.1e11, 9.1e11, 9.1e11, 9.1e11 (from vibrations of 1.0, 3.0 and 6.0 THz at the site, and 3.2 and 6.4 THz across the saddle)", "RPBE": "3.6e8, 1.8e9, 1.1e10, 2.8e10", "r²SCAN+rVV10": "8.6e7, 5.5e8, 4.6e9, 1.5e10"}}, "routes_in_RPBE": {"barrier for hopping, in the easiest direction": "Routes of this height span the whole plane. On the corrected potential one of them has 1 move, of 2.5 Å, and advances by (0.8, -2.3) Å."}, "sites_and_saddles_in_RPBE": {"lowest site": {"place": "a long bridge (the lattice's own site)", "nearest_neighbours_A": "2 Fe at 2.24, 2 Fe at 2.55", "height_over_the_clean_slab's_outermost_atom_A": 1.61, "most_displaced_atom_of_the_slab": "Fe, by 0.09 Å", "adatom's_Bader_charge_e": 0.17, "adatom's_Hirshfeld_moment_muB_along_the_top_layer's": -1.54, "change_in_the_work_function_eV": -0.53, "atoms_around_the_adatom_A": "Mo 0.00 0.00 0.00; Fe -0.85 -1.21 -1.68; Fe 0.86 1.21 -1.68; Fe -1.64 1.16 -1.57; Fe 1.64 -1.16 -1.57; Fe 0.00 0.00 -3.66; Fe -0.01 3.47 -1.57; Fe -3.28 -1.15 -1.57; Fe 3.28 1.14 -1.57; Fe 0.02 -3.48 -1.57"}, "saddle of the hop": {"energy_over_the_lowest_site_eV": 0.201, "place": "a short bridge", "nearest_neighbours_A": "2 Fe at 2.17", "height_over_the_clean_slab's_outermost_atom_A": 1.6, "most_displaced_atom_of_the_slab": "Fe, by 0.15 Å", "adatom's_Bader_charge_e": 0.19, "adatom's_Hirshfeld_moment_muB_along_the_top_layer's": -1.38, "change_in_the_work_function_eV": -0.5, "adatom's_rough_share_of_the_motion_along_the_path": 0.95, "atoms_around_the_adatom_A": "Mo 0.00 0.00 0.00; Fe 0.48 -1.24 -1.71; Fe -0.48 1.24 -1.71; Fe -2.00 -1.13 -1.55; Fe 2.00 1.13 -1.55; Fe -2.89 1.18 -1.57; Fe 2.89 -1.18 -1.57; Fe 1.25 0.00 -3.66; Fe -1.25 0.00 -3.66; Fe 1.22 3.48 -1.59; Fe -1.22 -3.48 -1.59; Fe -1.27 3.49 -1.57; Fe 1.27 -3.49 -1.57"}}, "clean_surface": {"work_function_eV": {"RPBE": 4.62, "r²SCAN+rVV10": 4.99}, "top_layer's_d_band_centre_from_the_Fermi_level_eV": {"RPBE": {"Fe": -0.7}}, "largest_Hirshfeld_moment_of_an_atom_muB": {"RPBE": 2.73, "r²SCAN+rVV10": 2.88}}, "free_atom": {"moment_muB": {"RPBE": 6.0, "r²SCAN+rVV10": 6.0}}, "run_times": ["r²SCAN+rVV10 relaxation of a bulk metal in the DFT code (1 atoms): 10 s on 8 vCPUs (AMD EPYC).", "r²SCAN+rVV10 relaxation of a clean slab (64 atoms): 313 s on 16 vCPUs (AMD EPYC).", "RPBE relaxation of a bulk metal in the DFT code (1 atoms): 7 s on 8 vCPUs (AMD EPYC).", "RPBE relaxation of a clean slab, 2 runs (64 atoms): 170 to 349 s each on 16 vCPUs (Intel Xeon).", "search for sites and paths on the learned potential PET-OMat-S v1.0.0 (65 atoms): 219 s on 8 vCPUs (AMD EPYC).", "RPBE single points that steer the search in the DFT code, 2 runs (65 atoms): 422 to 460 s each on 16 vCPUs (AMD EPYC, Intel Xeon).", "search for sites and paths on the learned potential PET-OMat-S v1.0.0, corrected to the DFT points so far, 2 runs (65 atoms): 114 to 352 s each on 8 vCPUs (AMD EPYC).", "RPBE points that settle a minimum, and its search for lower states, in the DFT code (65 atoms): 287 s on 16 vCPUs (AMD EPYC).", "RPBE points that settle a saddle, and its search for lower states, in the DFT code (65 atoms): 291 s on 16 vCPUs (AMD EPYC).", "RPBE single point of a clean slab, with the search for lower states, in the DFT code (64 atoms): 142 s on 16 vCPUs (AMD EPYC).", "RPBE states of a free atom in the DFT code (1 atoms): 9 s on 8 vCPUs (AMD EPYC).", "RPBE single points for the adatom's vibrations in the DFT code, 2 runs (65 atoms): 233 to 244 s each on 16 vCPUs (AMD EPYC).", "r²SCAN+rVV10 single point of a clean slab, with the search for lower states, in the DFT code (64 atoms): 958 s on 16 vCPUs (Intel Xeon).", "r²SCAN+rVV10 states of a free atom in the DFT code (1 atoms): 32 s on 8 vCPUs (AMD EPYC).", "r²SCAN+rVV10 points that settle a minimum, and its search for lower states, in the DFT code (65 atoms): 611 s on 16 vCPUs (Intel Xeon).", "r²SCAN+rVV10 points that settle a saddle, and its search for lower states, in the DFT code (65 atoms): 607 s on 16 vCPUs (AMD EPYC)."]}